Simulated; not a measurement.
{"formula": "Y2CoGe4", "space_group": "Amm2", "property": "electric field gradients and quadrupole couplings", "method": {"name": "r²SCAN", "program": "dft", "known_error": "In our tests on 74 crystals, 83 quadrupole couplings of various elements lay typically 10% from the measured ones, and within 25% four times in five, though small ones can be far off."}, "notes": ["The gradients are for atoms at rest. Vzz is the tensor's principal value of largest size. A coupling is the size of eQVzz/h, for the isotope's tabulated quadrupole moment Q (Stone, IAEA, INDC(NDS)-0833, 2021). A site's number counts its element's sites in the structure's order.", "The remaining notes are on the crystal's structure and ground state.", "r²SCAN puts the magnetic metals Cr, Fe and Co too low in energy beside many of their compounds, so one that has been made can seem unstable, most of all where that element is among its competing phases."], "caution": "Some of these results are doubtful; see the notes after them.", "structure": {"cell": {"a": 4.054, "b": 4.124, "c": 16.045}, "sites": [["Y", "2a", 0, 0, 0], ["Y", "2b", 0.5, 0, 0.2126], ["Co", "2a", 0, 0, 0.7965], ["Ge", "2a", 0, 0, 0.3637], ["Ge", "2a", 0, 0, 0.6544], ["Ge", "2b", 0.5, 0, 0.5546], ["Ge", "2b", 0.5, 0, 0.8628]], "relaxed_in": "r²SCAN", "starting_structure": "a calculated one, made by putting other elements into a structure from the Materials Project or the Crystallography Open Database and relaxing it with the learned potential PET-OMat"}, "values": {"sites": {"Y1": {"Vzz_1e21_V_per_m2": -1.17, "asymmetry": 0.51}, "Y2": {"Vzz_1e21_V_per_m2": 1.75, "asymmetry": 0.57}, "Co": {"Vzz_1e21_V_per_m2": -1.63, "asymmetry": 0.82, "Vzz_axis": "along a", "isotope": "59Co", "quadrupole_coupling_size_MHz": 16.6, "highest_NQR_line_MHz": 3.3}, "Ge1": {"Vzz_1e21_V_per_m2": 18.0, "asymmetry": 0.39, "isotope": "73Ge", "quadrupole_coupling_size_MHz": 85.5, "highest_NQR_line_MHz": 14.1}, "Ge2": {"Vzz_1e21_V_per_m2": 5.11, "asymmetry": 0.38, "isotope": "73Ge", "quadrupole_coupling_size_MHz": 24.2, "highest_NQR_line_MHz": 3.99}, "Ge3": {"Vzz_1e21_V_per_m2": -10.7, "asymmetry": 0.17, "isotope": "73Ge", "quadrupole_coupling_size_MHz": 50.8, "highest_NQR_line_MHz": 8.44}, "Ge4": {"Vzz_1e21_V_per_m2": 20.2, "asymmetry": 0.19, "isotope": "73Ge", "quadrupole_coupling_size_MHz": 95.9, "highest_NQR_line_MHz": 15.9}}}, "ground_state": {"method": "r²SCAN", "program": "dft", "energy_above_hull_meV_per_atom": 12, "magnetic_order": "none"}, "notes_on_the_results": {"notes": ["By Löwdin's projections, Co's d orbitals hold 8.03 electrons, and dxy + dx²−y² − (dxz + dyz)/2 − dz² is −0.01, with z along the axis of Vzz. These counts move charge from anions to cations, so they compare only between sites with like neighbours, and to about 0.03 electron. A positive imbalance makes Vzz more positive, but uneven p orbitals, which aren't counted, often outweigh it.", "At Y1, Y2, Ge1, Ge2, Ge3 and Ge4, a coarser mesh of k-points may change the gradient by up to a quarter, or by 0.04 × 10²¹ V/m² where it is small.", "Where the asymmetry is near 1, Vzz's sign and axis say little."]}, "run_times": {"this_property": ["r²SCAN single point with electric field gradients, 2 runs (7 atoms): 23 s (1,440 k-points) and 40 s (2,940 k-points) on 16 vCPUs (AMD EPYC).", "r²SCAN single point (7 atoms, 768 k-points): 48 s on 4 vCPUs (AMD EPYC).", "Together these used 20 vCPU-minutes."]}}